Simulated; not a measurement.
{"guest": "Cl", "face": "NiSi₂(111)", "about": "Cl in place of Ni, from the face inwards. That bears on whether it gathers at the face of a growing film of NiSi2, or is buried in it. The face was cut from the crystal with a = 5.44 Å, with Si outermost.", "method": "Plane-wave PAW DFT in VASP 6.6.1, with its usual datasets at 450 eV. rev-vdW-DF2 made the structures, from the proposals of the learned potential PET-MAD. RPBE, BEEF-vdW and r²SCAN+rVV10 are single points on those, with all lengths scaled to each one's own lattice. The face is an ideal one, in a small cell with no other defect, and energies are electronic unless they say otherwise. The slab is Ni16Si32, 10.9 Å thick with its lowest 16 atoms held, in a cell of 0.51 nm² by 24.5 Å. Its k-mesh is 3×3 for structures and 5×5 for energies, which are extrapolated from a Gaussian smearing of 0.2 eV, and have a dipole correction. The slab's runs have no spin, and each state was tested for a magnet from one start in rev-vdW-DF2. Against rev-vdW-DF2's, lengths are +0.8% in RPBE, +0.3% in BEEF-vdW, -1.0% in r²SCAN+rVV10. The guest is counted from HCl less ½ H2, in the gas, and the atom that it replaces from ferromagnetic solid Ni, which needn't be in equilibrium with this compound.", "search": "One Ni atom was replaced in each of 2 of its planes. At each site, PET-MAD relaxed 32 starts up to 1.5 Å off the site, and DFT the lowest one or two that stayed within 2.4 Å of it and left the other atoms on theirs. Any structure in which whole planes of the film had slid was set aside, even if lower, since these values are for the unfaulted film. The guest may be lower between the atoms, on top of the face, or where a neighbour has filled the site, none of which is sought here, and nor is any barrier.", "known_errors": ["Our check against measurements, mostly quoted ones, had only lone atoms in pure metals, with no halogen and only two on a lattice site. It added the interstitials' zero-point energies. For the deepest H's energy against the enthalpy of solution in the bulk, in 14 cases (H), rev-vdW-DF2 was off by a mean 0.11 eV (24% of their mean size), and by 21% in the changes between them, which met our mark. The first figure is 42% in RPBE, 52% in BEEF-vdW and 23% in r²SCAN+rVV10. For the face's state against the deepest, beside the enthalpy of segregation, in 15 cases (C, S, Si and H), rev-vdW-DF2 was off by a mean 0.29 eV (23% of their mean size), and by 56% in the changes between them, which missed our mark. The first figure is 25% in RPBE, 25% in BEEF-vdW and 30% in r²SCAN+rVV10. Those on a lattice site were off by 0.70 eV (50%) and 0.75 eV (79%), against measurements that we had marked beforehand as weak.", "In random samples, the differences between a case's states and tops moved by a mean 0.01 eV (1% of their mean size) and at most 0.10 eV, in 174 cases, with two more k-points each way in rev-vdW-DF2. Lone atoms' formation energies then moved by a mean 0.01 eV (1% of their mean size) and at most 0.14 eV, in 171 cases. The Bader charges' grid wasn't tested.", "Our DFT code, a second code with its own datasets, differed on the energies between states and tops by a mean 0.02 eV (1% of their mean size) and at most 0.14 eV, in 122 cases, and in r²SCAN+rVV10 by a mean 0.02 eV (1% of their mean size) and at most 0.15 eV, in 122 cases. It didn't repeat the formation energies.", "On lattice sites, a larger slab moved those differences in rev-vdW-DF2 by a mean 0.11 eV (13% of their mean size) and at most 0.53 eV, in 18 cases, and the formation energies by a mean 0.09 eV (5% of their mean size) and at most 0.59 eV, in 20 cases.", "Between the atoms, a larger slab moved those differences in rev-vdW-DF2 by a mean 0.08 eV (4% of their mean size) and at most 0.37 eV, in 9 cases, and the formation energies by a mean 0.05 eV (4% of their mean size) and at most 0.20 eV, in 9 cases.", "With three times the starts, on the same potential, 1 of 119 states and 1 of 15 tops were new or over 0.05 eV lower."], "sites": [{"site_under_the_outermost_atoms_Å": 0.7, "outcome": "No minimum was found with the guest on that site. DFT's starts ended 2 with the guest over 2.4 Å from the site."}, {"site_under_the_outermost_atoms_Å": 3.8, "the_guest_lies": "beside or over the vacancy, rather than in it", "formation_energy_eV": {"rev-vdW-DF2": 5.1, "RPBE": 5.69, "BEEF-vdW": 5.36, "r²SCAN+rVV10": 6.12, "range": "1.02 eV, 18% of their mean size", "signs": "agree"}, "in_rev-vdW-DF2": {"move_off_the_site_Å": 1.21, "height_over_the_clean_face's_outermost_atoms_Å": -2.76, "nearest_neighbours_Å": {"Si": [2.16, 2.25, 2.54, 2.61]}, "bader_charge_e": -0.95, "largest_move_of_a_film_atom_Å": 0.84, "it_and_its_neighbours_Å": "Cl 0.00 0.00 -2.76; Si 0.33 2.13 -2.66; Si 0.39 -0.50 -0.61; Si -1.56 -1.99 -2.96; Si -1.55 0.63 -4.76"}}], "run_times": ["rev-vdW-DF2 single points on a crystal at several volumes in VASP, 2 runs (1 to 3 atoms): 356 to 471 s each on 16 vCPUs (AMD EPYC).", "RPBE single points on a crystal at several volumes in VASP, 2 runs (1 to 3 atoms): 41 to 51 s each on 16 vCPUs (AMD EPYC).", "BEEF-vdW single points on a crystal at several volumes in VASP, 2 runs (1 to 3 atoms): 380 to 430 s each on 16 vCPUs (AMD EPYC).", "r²SCAN+rVV10 single points on a crystal at several volumes in VASP, 2 runs (1 to 3 atoms): 106 to 172 s each on 16 vCPUs (AMD EPYC).", "a search with the learned potential PET-MAD, 3 runs (48 atoms): 31 to 104 s each on 16 vCPUs (AMD EPYC, Intel Xeon).", "rev-vdW-DF2 relaxation of a slab in VASP, with the learned potential PET-MAD choosing the steps, 6 runs (48 atoms): 322 to 1,132 s each on 16 vCPUs (AMD EPYC).", "rev-vdW-DF2 single point on a slab in VASP, with Bader's charges by critic2, 2 runs (48 atoms): 316 to 414 s each on 16 vCPUs (AMD EPYC).", "RPBE, BEEF-vdW and r²SCAN+rVV10 single points on a slab in VASP, 2 runs (48 atoms): 1,618 to 1,717 s each on 16 vCPUs (AMD EPYC).", "rev-vdW-DF2 test for spin in VASP, 2 runs (48 atoms): 600 to 921 s each on 16 vCPUs (AMD EPYC).", "rev-vdW-DF2 relaxation of a molecule, and its single points in four functionals, in VASP, 2 runs (2 atoms): 132 to 182 s each on 16 vCPUs (AMD EPYC)."]}